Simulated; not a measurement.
{"formula": "SrMg2Bi2", "space_group": "P-3m1", "property": "refractive index and optical absorption", "method": {"name": "r²SCAN+rVV10 by independent particles, moved to HSE06's gap, without excitons, local fields, phonons or spin–orbit coupling", "program": "dft", "known_error": "In our test on PbTe, whose gap spin–orbit coupling nearly closes, this method falsely made it a solar cell of 28% efficiency."}, "notes": ["The onsets share the error of HSE06's gap. In our tests on 56 compounds of Tl, Pb or Bi, HSE06 without spin–orbit coupling missed the measured gap by 0.5 eV on average, and was usually too wide.", "The remaining notes are on the crystal's structure and ground state.", "The ground state's two gaps alone don't show whether spin–orbit coupling has inverted the bands.", "Without spin–orbit coupling, the gap in r²SCAN+rVV10 of a compound of Pb, Bi or Po can be far wider than the real one, as it is in PbTe and Bi₂Te₃.", "With spin–orbit coupling a gap in r²SCAN+rVV10 is usually too narrow, unless the bands are inverted, so it needn't be nearer the real one than the gap without."], "caution": "Some of these results are doubtful; see the notes after them.", "structure": {"cell": {"a": 4.798, "c": 7.936}, "sites": [["Sr", "1a", 0, 0, 0], ["Mg", "2d", "1/3", "2/3", 0.3743], ["Bi", "2d", "1/3", "2/3", 0.7467]], "relaxed_in": "r²SCAN+rVV10", "starting_structure": "a calculated one from the Materials Project"}, "values": {"refractive_index_at_long_wavelengths": 3.26, "electronic_permittivity": 10.7, "refractive_index_at_589_nm": 4.1, "refractive_index_at_589_nm_by_polarisation": {"across c": 4.09, "along c": 4.11}, "birefringence_at_long_wavelengths": 0.033, "birefringence_at_589_nm": 0.014, "abbe_number": null, "onset_of_direct_absorption_at_1_per_μm_eV": 1.22, "onset_above_band_gap_eV": 0.1, "onset_of_direct_absorption_at_10_per_μm_eV": 2.24, "direct_absorption_at_589_nm_per_μm": 7.0, "efficiency_of_an_ideal_solar_cell_0.5_μm_thick_by_direct_absorption_percent": 29.5}, "ground_state": {"method": "r²SCAN+rVV10", "program": "dft", "energy_above_hull_meV_per_atom": 0, "magnetic_order": "none"}, "notes_on_the_results": {"notes": ["Spin–orbit coupling takes much of HSE06's gap, so this spectrum, which lacks it, may be far from the real one.", "Every transition is moved down by 0.01 eV, which makes the least direct gap 1.13 eV, as in HSE06. That is also its band gap.", "The transition across r²SCAN+rVV10's least direct gap, at Γ, is allowed: its Kane energy 2|p|²/m is 15 eV, as a mean over polarisations (15 across c and 17 along c). That is summed over the 3 transitions within about 0.03 eV of the lowest.", "The polarisations' onsets lie close together: their spread, from where one reaches 1 per μm to where all do, is 0.01 eV.", "Up to 8 eV, the mean ε₂, smoothed, has a peak of 21 at 3.0 eV.", "Light of 589 nm lies above the direct gap, so the index there is the real part of a complex one, which we haven't tested and which can change fast with the wavelength. The mean index rises by 0.7460 from 656 to 486 nm, for an Abbe number of 4.2, which doesn't count, since the crystal absorbs at or near those wavelengths.", "Sunlight (AM1.5G) offers 43.5 mA/cm² above the band gap of 1.13 eV, of which a film 500 nm thick on a mirror, with no reflection at its front, absorbs 38.6. With only the radiative loss of a perfect absorber with that gap, a film's efficiency would be 29.5%.", "Spin–orbit coupling, which is left out, narrows the least direct gap by 0.65 eV, and may move the onsets by as much. The absorption at 589 nm could then be much stronger. A solar cell's efficiency could be far from this one.", "Spin–orbit coupling may invert these bands, which would make this spectrum's edge false."]}, "run_times": {"this_property": ["HSE06 single point with band energies (5 atoms, 144 k-points, bands at 1 k-point): 35 s on 16 vCPUs (Intel Xeon).", "r²SCAN+rVV10 single point with independent-particle optics, 2 runs (5 atoms, 144 k-points): 14 s (1 k-point for the optics, 14 empty bands) and 2.9 min (34 empty bands) on 4 vCPUs (AMD EPYC).", "Together these used 22 vCPU-minutes."]}}